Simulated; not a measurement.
{"formula": "La4AgIn12", "space_group": "Im-3m", "property": "relaxed structure and formation energy", "method": {"name": "r²SCAN", "program": "dft", "known_error": "On alloys and other crystals with few anions or none in our tests, it missed measured formation enthalpies by 0.05 eV per atom and volumes by 1.5% on average. Its competing phases and elements may have used any of our builds. Put on one zero, their energies agreed within 0.13 meV per atom in nine of ten, but about one magnetic run in fifty ended in another state."}, "notes": ["A learned potential took the relaxation's first steps, and DFT finished it. No distortion of lower symmetry was looked for, except any that an order of spins or orbitals brings, so the crystal may be unstable against one.", "The hull is built from a list of measured and predicted phases of these elements, in the same method. Most of those were relaxed by a learned potential and then loosely by DFT, which in a few left the potential's cell as it was.", "In our tests the cohesive energies of 22 transition metals missed by 0.4 eV per atom on average, and a compound carries its elements' errors in proportion.", "The states at the Fermi level are averaged over about 0.1 eV.", "A label such as In1 counts that element's sites, in the structure's order.", "The formation energy is relative to double hcp La, fcc Ag and tetragonal In.", "Our list of phases has no other structure of this formula, so none was compared."], "structure": {"cell": {"a": 9.653}, "sites": [["La", "8c", 0.25, 0.25, 0.25], ["Ag", "2a", 0, 0, 0], ["In", "12d", 0.25, 0, 0.5], ["In", "12e", 0.2937, 0, 0]], "relaxed_in": "r²SCAN", "before_relaxation": {"source": "a calculated one from the Alexandria database", "space_group": "Im-3m", "cell": {"a": 9.691}, "sites": [["La", "8c", 0.25, 0.25, 0.25], ["Ag", "2a", 0, 0, 0], ["In", "12d", 0.25, 0, 0.5], ["In", "12e", 0.2917, 0, 0]]}}, "values": {"formation_energy_eV_per_atom": -0.562, "energy_above_hull_meV_per_atom": 1, "cohesive_energy_eV_per_atom": 3.35, "band_gap_eV": 0.0, "states_at_fermi_level_per_eV_per_atom": 0.44, "unenhanced_sommerfeld_coefficient_mJ_per_K2_per_mol_of_atoms": 1.04, "density_g_per_cm3": 7.54, "volume_Å3_per_atom": 26.46, "magnetic_order": "none", "dimensions_of_bonding": 3, "is_polar": false, "nearest_neighbours_Å": {"Ag–In": 2.84, "In–In": 3.13, "La–In": 3.41}, "neighbours": {"La": "12 In (6 at 3.41 and 6 at 3.44 Å) [cuboctahedron]", "Ag": "6 In at 2.84 Å [octahedron]", "In1": "8 In (4 at 3.13 and 4 at 3.41 Å) and 4 La at 3.41 Å [cuboctahedron]", "In2": "1 Ag at 2.84 Å, 4 In at 3.13 Å and 4 La at 3.44 Å"}, "lowest_mixture_of_other_formulas": [{"formula": "LaIn3", "space_group": "P6_3/mmc", "share_of_atoms": 0.941, "formation_energy_eV_per_atom": -0.598, "structure_is_by_analogy": true}, {"formula": "Ag", "share_of_atoms": 0.059}], "energy_above_that_mixture_meV_per_atom": 1}, "notes_on_the_results": {"notes": ["The relaxed crystal is itself among the listed phases, one from Alexandria.", "No lower state came from starting with parallel or opposed spins."]}, "run_times": {"relaxation_and_ground_state": ["The learned potential PET-MAD, first guess at the structure, which DFT may not use (17 atoms): 14 s on 4 vCPUs (AMD EPYC).", "r²SCAN single point, 8 runs: from 10 s (17 atoms, 5×5×5 k-mesh, light settings) to 76 s (34 atoms, 54 k-points, spin-polarised, light settings) on 4 vCPUs (Intel Xeon), summing to 3.4 min.", "r²SCAN single point (17 atoms, 5×5×5 k-mesh, spin-polarised, light settings): 17 s on 16 vCPUs (AMD EPYC).", "r²SCAN relaxation (17 atoms, 5×5×5 k-mesh, 5 steps): 40 s on 4 vCPUs (Intel Xeon Platinum 8375C).", "r²SCAN single point with band energies (17 atoms, 5×5×5 k-mesh, bands at 29 k-points): 18 s on 4 vCPUs (AMD EPYC 9R45).", "Together these used 23 vCPU-minutes."]}}